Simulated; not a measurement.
{"formula": "PbCo2(AsO4)2", "space_group": "R-3", "property": "relaxed structure and formation energy", "method": {"name": "r²SCAN+U (U = 2.3 eV on Co)", "program": "dft", "known_error": "On oxides and halides with a U in our tests, it missed measured formation enthalpies by 0.03 eV per atom and volumes by 1% on average. Its competing phases and elements may have used any of our builds. Put on one zero, their energies agreed within 0.13 meV per atom in nine of ten, but about one magnetic run in fifty ended in another state."}, "notes": ["A learned potential took the relaxation's first steps, and DFT finished it. No distortion of lower symmetry was looked for, except any that an order of spins or orbitals brings, so the crystal may be unstable against one.", "The values with spin–orbit coupling rest on a further run, with no atom moved and the spins started along c. All the others leave it out. In our tests on four compounds of Pb, formation energies lay 0.12 eV per atom below measured enthalpies on average without the coupling, and 0.03 below with it.", "The hull is built from a list of measured and predicted phases of these elements, in the same method. Most of those were relaxed by a learned potential and then loosely by DFT, which in a few left the potential's cell as it was.", "The energies of the metals with a U, and of O₂, F₂ and Cl₂, each have a shift that is fitted to measured formation enthalpies.", "A label such as O1 counts that element's sites, in the structure's order.", "The formation energy is relative to fcc Pb, Co's fitted energy, black As (not its usual form) and O₂'s fitted energy.", "Our list of phases has no other structure of this formula, so none was compared.", "Its gap is called direct or indirect in the zone of the magnetic cell, which is twice as large as the crystal's primitive cell and folds its bands.", "In our tests on oxides, the gap in r²SCAN with a U missed measured ones by 0.5 eV on average, and was about as often too wide as too narrow.", "With spin–orbit coupling a gap in r²SCAN+U is usually too narrow, so it needn't be nearer the real one than the gap without.", "r²SCAN+U can choose the wrong magnetic order, or give one to a crystal that really has none."], "caution": "Some of these results are doubtful; see the notes after them.", "values": {"formation_energy_eV_per_atom": -1.461, "energy_above_hull_meV_per_atom": 12, "band_gap_eV": 3.11, "gap_is_direct": true, "least_direct_gap_eV": 3.11, "density_g_per_cm3": 6.24, "volume_Å3_per_atom": 12.34, "magnetic_order": "antiferromagnetic", "kind_of_order_is_decided_in_this_method": true, "net_moment_μB_per_formula_unit": 0.0, "formation_energy_with_spin_orbit_eV_per_atom": -1.432, "band_gap_with_spin_orbit_eV": 2.82, "dimensions_of_bonding": 3, "is_polar": false, "nearest_neighbours_Å": {"As–O": 1.66, "Co–O": 2.07, "Pb–O": 2.9}, "neighbours": {"Pb": "12 O (6 at 2.90 and 6 at 2.98 Å) [PbO₁₂ cuboctahedron]", "Co": "6 O (3 at 2.07 and 3 at 2.10 Å) [CoO₆ octahedron, angles 84 to 94°]", "As": "4 O (1 at 1.66 and 3 at 1.71 Å) [AsO₄ tetrahedron]", "O1": "1 As at 1.66 Å and 3 Pb at 2.90 Å", "O2": "1 As at 1.71 Å, 2 Co at 2.07 and 2.10 Å and 1 Pb at 2.98 Å"}, "shortest_distances_of_other_pairs_Å": {"Co–Co": 2.89, "Pb–Co": 3.82}, "lowest_mixture_of_other_formulas": [{"formula": "Co3(AsO4)2", "space_group": "P2_1/c", "share_of_atoms": 0.667, "formation_energy_eV_per_atom": -1.437, "structure_is_from": "the Materials Project"}, {"formula": "Pb3(AsO4)2", "space_group": "P2_1/c", "share_of_atoms": 0.333, "formation_energy_eV_per_atom": -1.544, "structure_is_from": "the Materials Project"}], "energy_above_that_mixture_meV_per_atom": 12}, "structure": {"cell": {"a": 4.999, "c": 22.245}, "sites": [["Pb", "3a", 0, 0, 0], ["Co", "6c", 0, 0, 0.1716], ["As", "6c", 0, 0, 0.4206], ["O", "6c", 0, 0, 0.3459], ["O", "18f", -0.0014, 0.349, 0.7786]], "relaxed_in": "r²SCAN+U (U = 2.3 eV on Co)", "before_relaxation": {"source": "a calculated one from the Open Quantum Materials Database", "space_group": "R-3", "cell": {"a": 4.985, "c": 22.405}, "sites": [["Pb", "3a", 0, 0, 0], ["Co", "6c", 0, 0, 0.1706], ["As", "6c", 0, 0, 0.4203], ["O", "6c", 0, 0, 0.3448], ["O", "18f", 0.0041, 0.3465, 0.7782]]}}, "notes_on_the_results": {"notes": ["Through its 12 O, Pb shares faces with 2 Co, edges with 6 Pb and 6 As, and corners with 6 Co. Through its 6 O, Co shares a face with 1 Pb, edges with 3 Co, and corners with 3 Pb and 6 As. Through its 4 O, As shares edges with 3 Pb, and corners with 6 Co.", "Occupations of the d shells' natural orbitals, out of 1 for each spin, with U = 2.3 eV on Co: Co, majority 1.00 × 3, 0.99 × 2 and minority 0.99 × 2, 0.11 × 2, 0.05.", "The electrons with a U may settle in several states, and this is the lowest that a search found in this cell."]}, "run_times": {"relaxation_and_ground_state": ["The learned potential PET-OMat, first guess at the structure, which DFT may not use (13 atoms): 10 s on 4 vCPUs (AMD EPYC).", "r²SCAN+U single point, 10 runs: from 7 s (13 atoms, 64 k-points, light settings) to 42 s (26 atoms, 16 k-points, spin-polarised, light settings) on 4 vCPUs (Intel Xeon), summing to 3.1 min.", "r²SCAN+U single point, 7 runs (spin-polarised, light settings): from 8 s (26 atoms, 32 k-points) to 28 s (26 atoms, 64 k-points) on 16 vCPUs, summing to 1.8 min.", "r²SCAN+U search for the lowest filling of the orbitals, 2 runs (spin-polarised, light settings): 39 s (26 atoms, 12 k-points) and 74 s (13 atoms, 25 k-points) on 4 vCPUs (Intel Xeon).", "r²SCAN+U relaxation, 3 runs (spin-polarised): from 10 s (13 atoms, 64 k-points, 8 steps) to 62 s (26 atoms, 128 k-points, 4 steps) on 16 vCPUs, summing to 94 s.", "r²SCAN+U single point with band energies, 3 runs (26 atoms, spin-polarised): from 19 s (24 k-points, bands at 13 k-points) to 2.0 min (128 k-points, bands at 139 k-points) on 16 vCPUs, summing to 2.8 min.", "r²SCAN+U+SOC single point with band energies, 2 runs (26 atoms, 24 k-points): 82 s (with a search for the band edges over many further k-points) and 99 s (bands at 13 k-points) on 16 vCPUs (Intel Xeon).", "Together these used 2.8 vCPU-hours."]}}